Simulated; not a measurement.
{"formula": "Y3Pt4Ga4", "space_group": "Immm", "property": "orbital make-up of the electronic states", "method": {"name": "r²SCAN, with Löwdin's projections of the states", "program": "our DFT code", "known_error": "In our tests on 61 crystals, our DFT code and VASP agreed within 0.05 eV on a centre and 1 point on a share nine times in ten, but another choice of orbitals often changes a share by 10 to 60% of itself, and typically moves a centre by 0.1 eV, or by 0.3 for an early metal's d and 0.7 for a metal's p."}, "notes": ["Our DFT code projects the states on free atoms' orbitals, made orthogonal by Löwdin's method, and our own script averages over energy, so counts and shares are approximate.", "A shell's centre is the mean energy of the middle 80% of its filled states, over all its element's atoms, and its marks are the means around their 10% and 90% points. Its count includes its share of the bonds, so a formally empty shell has one too.", "Energies are from the Fermi level, and states are counted down to −12 eV, or −17 for Y 4d, Ga 4s and Ga 4p. A shell may have gaps between its marks, so its centre is a mean and needn't be a level. Weight in a distant band can pull a mark far out, and the centre too.", "Densities of states are of both spins, and are converged to about 5%, except beside narrow peaks and in dips. Those at the Fermi level are averaged over about 0.1 eV, so beside a steep edge they take in its tail.", "The rest of the states lies in shells that aren't named, such as most elements' outer s, or in no orbital, as between the atoms. Most metals' empty p shells aren't projected on, so their neighbours' counts and shares take in part of that weight.", "The d shell of Y is wide enough to take in part of the neighbours' states, so its weight in the filled states and at the Fermi level can be too high.", "These states are calculated without spin–orbit coupling, which would split Pt 5d."], "values": {"filled_shells": {"Y 4d": {"electrons_per_atom": 2.0, "centre_eV": -2.97, "lower_mark_eV": -6.5, "upper_mark_eV": -0.3}, "Pt 5d": {"electrons_per_atom": 9.0, "centre_eV": -3.7, "lower_mark_eV": -5.0, "upper_mark_eV": -2.3}, "Ga 4s": {"electrons_per_atom": 1.1, "centre_eV": -6.9, "lower_mark_eV": -9.5, "upper_mark_eV": -1.8}, "Ga 4p": {"electrons_per_atom": 2.2, "centre_eV": -3.41, "lower_mark_eV": -7.2, "upper_mark_eV": -0.5}}, "states_at_the_fermi_level_per_eV_per_atom": 0.53, "mean_states_per_eV_per_atom_in_ranges_from_the_fermi_level": {"−1.5 to 0 eV": 0.45, "−0.3 to 0 eV": 0.51, "0 to 0.3 eV": 0.52, "0 to 1.5 eV": 0.44}, "shares_at_the_fermi_level_percent": {"Y 4d": 40, "Ga 4p": 27, "Pt 5d": 14, "Ga 4s": 3, "the rest": 16}, "states_at_the_fermi_level_per_eV_per_atom_of_its_element": {"Y 4d": 0.78, "Pt 5d": 0.2, "Ga 4s": 0.047, "Ga 4p": 0.4}}, "structure": {"cell": {"a": 4.109, "b": 7.122, "c": 14.211}, "sites": [["Y", "2a", 0, 0, 0], ["Y", "4j", 0.5, 0, 0.3758], ["Pt", "4h", 0, 0.2009, 0.5], ["Pt", "4i", 0, 0, 0.2152], ["Ga", "8l", 0, 0.3009, 0.3269]], "relaxed_in": "r²SCAN", "starting_structure": "a calculated one from the Alexandria database"}, "ground_state": {"method": "r²SCAN", "program": "our DFT code", "energy_above_hull_meV_per_atom": 20, "magnetic_order": "none"}, "notes_on_the_results": {"notes": ["Within 1.5 eV of the Fermi level the density of states, per eV and atom and averaged over about 0.1 eV, is highest (0.60) at +0.55 eV. It stays above half of that from −1.68 to +1.23 eV, which reaches beyond those 1.5 eV. Within 1.5 eV of the Fermi level it is lowest (0.27) at +1.45 eV."]}, "run_times": {"this_property": ["Our DFT code, r²SCAN single point with density of states (11 atoms, 9×9×9 k-mesh, 17×17×17 k-mesh for the density of states): 95 s on 16 vCPUs (AMD EPYC)."]}}